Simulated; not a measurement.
{"formula": "Mg2NiIn", "space_group": "P4/mmm", "property": "electric field gradients and quadrupole couplings", "method": {"name": "r²SCAN", "program": "dft", "known_error": "In our tests on 74 crystals, 83 quadrupole couplings of various elements lay typically 10% from the measured ones, and within 25% four times in five, though small ones can be far off."}, "notes": ["Spin–orbit coupling is left out, which can move the gradients at and beside In. In our tests it moved some heavy elements' by next to nothing, and Bi's in Bi₂Se₃ by over half."], "caution": "Some of these results are doubtful; see the notes after them.", "values": {"sites": null}, "structure": {"cell": {"a": 3.078, "c": 7.58}, "sites": [["Mg", "2g", 0, 0, 0.1969], ["Ni", "1c", 0.5, 0.5, 0], ["In", "1d", 0.5, 0.5, 0.5]], "relaxed_in": "r²SCAN", "starting_structure": "a calculated one from the Alexandria database"}, "ground_state": {"method": "r²SCAN", "program": "dft", "energy_above_hull_meV_per_atom": 54, "magnetic_order": "none"}, "notes_on_the_results": {"notes": ["The gradients are for atoms at rest. Vzz is the tensor's principal value of largest size, in 10²¹ V/m², and η its asymmetry. C_Q is the size of eQVzz/h, for ¹¹⁵In, which has spin 9/2 and Q = +772 mb (Stone, IAEA, INDC(NDS)-0833, 2021). None is given as a value, since a gradient at In didn't settle.", "The gradient at In didn't settle, since its Vzz of about −0.03 changes by 0.34 on a coarser mesh of k-points.", "Vzz at other sites: Mg +0.53, Ni −1.08.", "At another element's site that isn't called unsure, a coarser mesh of k-points may change the gradient by up to a quarter, or by 0.04 × 10²¹ V/m² where it is small.", "The remaining notes are on the crystal's structure and ground state.", "Another structure of this formula, one from OQMD in space group P6_3/mmc, lies 51 meV per atom below the crystal."]}, "run_times": {"this_property": ["r²SCAN single point with electric field gradients (4 atoms, 13,520 k-points): 9 s on 16 vCPUs (AMD EPYC).", "r²SCAN single point with electric field gradients (4 atoms, 5,408 k-points): 18 s on 4 vCPUs (AMD EPYC).", "Together these used 3.6 vCPU-minutes."]}}